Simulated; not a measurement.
{"title": "On bare monoclinic ZrO₂(-111), one Zr atom takes 4 acac", "sort": "removal by an acid", "process": "A model of a step in thermal atomic layer etching. Materials and reagents are varied systematically, so this pair needn't be a known or workable etch.", "surface": "bare monoclinic ZrO₂(-111). The reacting atom is one of the top Zr atoms, chosen for its low coordination. It starts with 6 O as neighbours.", "notation": "Each energy is that of its equation's right side less the left, so it's negative where energy is released. What isn't in square brackets is a gas. acac is acetylacetonate.", "series": [{"series": "On oxides, a metal atom takes 4 acac", "what_changes": "the surface", "here": "bare monoclinic ZrO₂(-111)"}, {"series": "On bare monoclinic ZrO₂(-111), one Zr atom takes 4 of an anionic ligand", "what_changes": "the ligand", "here": "acac"}, {"series": "On bare monoclinic ZrO₂(-111), one Zr atom takes one acac after another", "what_changes": "their number", "here": 4}, {"series": "On oxides, a metal atom takes as many acac as its valence", "what_changes": "the surface", "here": "bare monoclinic ZrO₂(-111)"}], "method": {"slab": "The slab was cut from the bulk crystal, with 3 trilayers, of which the lowest is held. Its back is bare and relaxed. For this record DFT relaxed all but the 36 held atoms of the slab's 108 (Zr₃₆O₇₂), in a periodic cell of 11.97 by 12.18 Å at 114° (1.33 nm²) that is 27.5 Å high.", "dft": "Plane-wave PAW DFT in our DFT code, with a cutoff of 570 eV (around which the plane waves fade out), the Γ point alone, Gaussian smearing of 0.02 eV and a dipole correction. Each gas is one molecule in a box, at the same cutoff. Structures were converged on r²SCAN+rVV10's own forces, to 0.03 eV/Å unless a doubt says otherwise, by our optimiser, in which a learned potential only chooses the next point. Each energy is then a single point with a search for lower electronic states, magnetic ones included. The values in HSE06-D3(BJ), rev-vdW-DF2, RPBE and ωB97M-V are such single points on r²SCAN+rVV10's structures, and not those methods' own minima or saddles. RPBE has no dispersion term, so can put a state that dispersion binds, as it does a large adsorbed molecule, far too high.", "search": "Each changed surface was searched with the potential PET-MAD-S 1.6, learned from r²SCAN without spin, with D3(BJ) added, in 432 to 528 relaxations from random starts, short hot dynamics, ligands placed anew, hops of anions and hops of protons. Only forms in which every ligand is whole and bonded to the reacting atom, and no other metal atom has moved by over 1.6 Å, were counted. Those counts include a deeper search, from new starts and with more moves of anions, for the surface with 3 acac on its Zr atom and 3 H on its O atoms, the surface with 4 acac on its Zr atom and 4 H on its O atoms and the surface without its Zr atom and with 4 H in its place. For the surface with 3 acac on its Zr atom and 3 H on its O atoms, DFT also relaxed a form that was found from another start, or on the matching slab of Hf. The vacancy was also searched without the limit on moves, which gained 0.1 eV at most. More starts were then made from these states' forms and their relatives' (with other ligands, or more or fewer, on this slab or a like one), and most were first relaxed and ranked with a second learned potential. Such a start led DFT to the given form of [the surface with 3 acac on its Zr atom and 3 H on its O atoms] and [the surface with 4 acac on its Zr atom and 4 H on its O atoms]. This record's counts and times leave out that ranking, and the starts that weren't kept. Molecules' shapes and spins were searched with the learned potential OrbMol-v2. DFT relaxed the lowest one or few of each, and its own lowest is given. A lower form may exist.", "crystal": "The bulk crystal is ZrO₂ in the space group P2_1/c, relaxed in r²SCAN+rVV10, with a 4×4×4 mesh of k-points."}, "known_errors": ["This sort missed our check against whether acetylacetone etches oxide powders continuously, a little or not at all, which tests only an order. Over 9 cases, the energy of an atom's whole removal from one flat face in r²SCAN+rVV10 put 7 of 20 like pairs (35%) in the measured order, where the mark was 75% and chance gives 50%. So these energies alone don't tell which oxides an acid etches. No other acid was tested. Split afterwards, 4 of 6 pairs of one valence were right, but only 3 of the other 14. The likely reason is that these energies lack the entropy of the gas that is used up, and so favour a metal that takes more ligands.", "A search with twice the effort and another seed led DFT to a form of one of the changed surfaces over 0.1 eV lower in 11 of 46 repeated cases (by up to 1.33 eV). Those repeats were made without any deeper search. On halides, slabs with 1.5 to 2.1 times the atoms changed 12 cases' energies by 0.076 eV on average (2.1% of their mean size), and by at most 0.22. VASP, on the same structures and where it found the same total moments, changed 26 cases' energies by 0.035 eV on average (1.3% of their mean size), and by at most 0.18. A finer k-mesh changed 24 cases' energies by 0.007 eV on average (0.2% of their mean size), and by at most 0.08.", "With two or more ligands on the atom, one search alone can miss a far lower form. ", "Molecules and crystals passed our check of the changes between like cases, against measured or tabulated enthalpies, which include the vibrations that these energies lack. r²SCAN+rVV10's mean errors, with their shares of the enthalpies' mean size, were 0.17 eV (5%) for 19 sublimations of halides, 0.10 eV (9%) for 13 gaseous dimers and adducts, 0.31 eV (33%) for 9 gas reactions that each exchange two to four F for Cl (half of it from InF₃ alone) and 0.33 eV (35%) for 4 reactions that form gaseous acetylacetonates. In the first two groups its values mostly lie above the enthalpies. On r²SCAN+rVV10's structures the four shares were 4, 8, 50 and 52% in HSE06-D3(BJ); 11, 10, 39 and 46% in rev-vdW-DF2; 43, 42, 41 and 53% in RPBE; 4, 5, 35 and 24% in ωB97M-V.", "Energies are electronic ones, extrapolated to no smearing, with no zero-point, thermal or entropy terms and no spin–orbit coupling. They hold for this slab and coverage, and the slab's size wasn't varied for this case.", "These are differences between minima. No barrier was calculated, nor any decomposition of the ligands, and each gas is the one written molecule, though some would condense or form larger ones."], "doubts": ["Some of these results are doubtful; see the notes after them."], "values": [{"quantity": "energy to take up the last ligand from its acid", "definition": "[the surface with 3 acac on its Zr atom and 3 H on its O atoms] + Hacac → [the surface with 4 acac on its Zr atom and 4 H on its O atoms]", "eV": {"r²SCAN+rVV10": -1.12, "HSE06-D3(BJ)": -1.2, "rev-vdW-DF2": -0.97, "ωB97M-V": -1.27}}, {"quantity": "energy for the atom to leave with its ligands", "definition": "[the surface with 4 acac on its Zr atom and 4 H on its O atoms] → [the surface without its Zr atom and with 4 H in its place] + Zr(acac)₄", "eV": {"r²SCAN+rVV10": 4.2, "HSE06-D3(BJ)": 4.7, "rev-vdW-DF2": 3.5, "RPBE": -0.6, "ωB97M-V": 4.64}, "agreement": "The 4 methods with dispersion agree on the sign, and span 1.20 eV, or 29% of r²SCAN+rVV10's value. RPBE, without dispersion, has the opposite sign to r²SCAN+rVV10."}, {"quantity": "energy of the whole removal from this site", "definition": "[the starting surface] + 4 Hacac → [the surface without its Zr atom and with 4 H in its place] + Zr(acac)₄", "eV": {"r²SCAN+rVV10": -2.4, "HSE06-D3(BJ)": -1.87, "rev-vdW-DF2": -1.99, "RPBE": -0.8, "ωB97M-V": -2.54}, "agreement": "The 4 methods with dispersion agree on the sign, and span 0.67 eV, or 28% of r²SCAN+rVV10's value. RPBE, without dispersion, has the same sign as r²SCAN+rVV10."}, {"quantity": "energy of the whole removal from the bulk crystal", "definition": "[one Zr atom's share of the bulk crystal] + 4 Hacac → Zr(acac)₄ + 2 H₂O", "eV": {"r²SCAN+rVV10": -0.08, "HSE06-D3(BJ)": 0.34, "rev-vdW-DF2": 0.05, "RPBE": 0.42, "ωB97M-V": -0.23}, "agreement": "The 4 methods with dispersion disagree on the sign, and span 0.57 eV. RPBE, without dispersion, has the opposite sign to r²SCAN+rVV10."}], "notes": ["In the search for the surface with 3 acac on its Zr atom and 3 H on its O atoms, the learned potential met a form 1.45 eV below the given one, in which a ligand was no longer bonded to the reacting atom, and which DFT didn't calculate (DFT met a form 0.70 eV lower in which a ligand was no longer bonded to the reacting atom). That form was passed over, so the state may be metastable.", "With 3 acac, 1 proton lies under the surface, and no way there was calculated. So that state's energy isn't that of binding on top.", "In the search for the surface with 4 acac on its Zr atom and 4 H on its O atoms, the learned potential met a form 0.79 eV below the given one, in which a ligand was no longer bonded to the reacting atom, and which DFT didn't calculate. That form was passed over, so the state may be metastable.", "With 4 acac, 1 proton lies under the surface, and no way there was calculated. So that state's energy isn't that of binding on top.", "With 4 acac, the Zr atom has moved 4.2 Å from its site, and is already partly removed."], "states": {"about": "All of these are r²SCAN+rVV10's, unless a key names another method. An atom's number is its place in the cell, and a bonded neighbour is any atom within about 1.3 times the sum of the covalent radii. A slab's gap and edges are those of the whole thin slab at its k-points, surface states and underside included, so they aren't the material's own. Where a molecule has no bound empty level, its LUMO is a state of its box. The dipole is the whole cell's, and is positive where its positive end is on top. Numbers differ from state to state. Positions are those of the reacting atom, its ligands and their bonded neighbours, or of the atoms around a vacancy, with the vacuum along +z.", "each": [{"state": "the starting surface", "formula": "Zr₃₆O₇₂", "bonded_neighbours_Å": {"Zr99": "O106 1.98, O75 2.00, O96 2.13, O78 2.26, O105 2.27, O102 2.28"}, "bonds_that_tie_it_to_the_surface_Å": {"Zr99": [1.98, 2.0, 2.13, 2.26, 2.27, 2.28]}, "bader_charges_e": {"Zr99": 2.65}, "gap_eV": {"r²SCAN+rVV10": 4.17, "HSE06-D3(BJ)": 5.26}, "band_edges_from_the_vacuum_eV": {"r²SCAN+rVV10": {"highest_filled": -6.88, "lowest_empty": -2.71}, "HSE06-D3(BJ)": {"highest_filled": -7.57, "lowest_empty": -2.31}}, "dipole_e_Å": 0.0, "positions_Å": "O75 -0.26 2.79 12.31; O78 -3.07 3.64 12.66; O96 0.11 5.24 13.88; Zr99 -1.19 3.55 13.91; O102 -2.42 1.66 14.27; O105 -2.34 5.45 14.36; O106 0.34 2.67 14.81"}, {"state": "the surface with 3 acac on its Zr atom and 3 H on its O atoms", "formula": "Zr₃₆C₁₅H₂₄O₇₈", "other_starts_relaxed_by_dft_lie_higher_by_eV": [0.2, 0.32, 0.5, 0.52, 1.77, 1.8, 1.91], "bonded_neighbours_Å": {"Zr99": "O106 1.96, O96 2.00, O140 2.16, O118 2.19, O105 2.26, O146 2.35, O126 2.47", "H109": "O102 0.98", "H110": "O108 0.97", "H111": "O75 0.97"}, "bonds_that_tie_it_to_the_surface_Å": {"Zr99": [1.96, 2.0, 2.26]}, "ligands'_bonds_to_metal_atoms_Å": ["acac: O112–Zr89 2.13, O118–Zr99 2.19", "acac: O126–Zr88 2.27, O126–Zr99 2.47, O132–Zr83 2.66, O132–Zr88 2.30", "acac: O140–Zr99 2.16, O146–Zr93 2.49, O146–Zr99 2.35"], "rise_from_its_starting_place_Å": 1.52, "bader_charges_e": {"Zr99": 2.67, "O112": -1.26, "O118": -1.25, "O126": -1.28, "O132": -1.26, "O140": -1.26, "O146": -1.28, "sum over the ligands": -2.24}, "gap_eV": {"r²SCAN+rVV10": 2.98, "HSE06-D3(BJ)": 3.86}, "dipole_e_Å": 1.28}, {"state": "the surface with 4 acac on its Zr atom and 4 H on its O atoms", "formula": "Zr₃₆C₂₀H₃₂O₈₀", "other_starts_relaxed_by_dft_lie_higher_by_eV": [0.22, 0.22, 0.29, 0.96, 0.96, 0.97, 0.99], "bonded_neighbours_Å": {"Zr99": "O108 1.98, O105 2.06, O141 2.11, O127 2.12, O113 2.13, O161 2.22", "H109": "O106 0.96", "H110": "O102 0.97", "H111": "O75 0.97", "H112": "O96 0.98"}, "bonds_that_tie_it_to_the_surface_Å": {"Zr99": [1.98, 2.06]}, "ligands'_bonds_to_metal_atoms_Å": ["acac: O113–Zr99 2.13, O119–Zr89 2.25", "acac: O127–Zr99 2.12, O133–Zr98 2.22", "acac: O141–Zr99 2.11, O147–Zr91 2.21", "acac: O155–Zr90 2.19, O161–Zr93 2.59, O161–Zr99 2.22"], "rise_from_its_starting_place_Å": 2.3, "bader_charges_e": {"Zr99": 2.72, "O113": -1.27, "O119": -1.25, "O127": -1.28, "O133": -1.26, "O141": -1.25, "O147": -1.25, "O155": -1.27, "O161": -1.29, "sum over the ligands": -2.95}, "gap_eV": {"r²SCAN+rVV10": 3.07, "HSE06-D3(BJ)": 3.89}, "band_edges_from_the_vacuum_eV": {"r²SCAN+rVV10": {"highest_filled": -4.99, "lowest_empty": -1.93}, "HSE06-D3(BJ)": {"highest_filled": -5.43, "lowest_empty": -1.54}}, "dipole_e_Å": 1.38, "positions_Å": "O75 -0.23 2.77 12.33; Zr89 -4.25 2.15 13.51; Zr90 -3.60 9.47 13.44; Zr91 -7.44 3.32 13.79; Zr93 -1.15 7.06 13.72; O96 0.26 5.41 14.37; Zr98 -6.86 7.26 14.01; Zr99 -3.63 6.08 16.21; O102 -2.26 1.38 14.34; O105 -2.55 5.65 14.52; O106 -11.53 2.70 14.90; O108 -5.03 6.31 14.83; H109 -11.12 2.74 15.77; H110 -1.58 1.96 14.70; H111 -1.05 3.10 12.74; H112 0.05 4.48 14.59; O113 -2.26 4.79 17.22; C114 -2.12 3.69 17.85; C115 -1.04 3.69 18.89; C116 -2.88 2.54 17.66; C117 -3.79 2.26 16.62; C118 -4.62 1.02 16.74; O119 -3.95 2.97 15.58; H120 -0.09 3.93 18.40; H121 -0.95 2.74 19.41; H122 -1.22 4.49 19.61; H123 -2.73 1.75 18.38; H124 -4.49 0.34 15.89; H125 -5.67 1.31 16.72; H126 -4.41 0.46 17.66; O127 -4.28 7.47 17.67; C128 -5.04 8.03 18.53; C129 -4.34 8.51 19.78; C130 -6.41 8.24 18.41; C131 -7.24 7.93 17.30; C132 -8.71 8.15 17.40; O133 -6.79 7.48 16.22; H134 -3.68 9.34 19.50; H135 -5.04 8.84 20.54; H136 -3.70 7.72 20.17; H137 -6.90 8.68 19.26; H138 -9.04 8.46 18.39; H139 -9.00 8.90 16.66; H140 -9.22 7.23 17.12; O141 -4.99 4.88 17.29; C142 -5.67 4.58 18.32; C143 -5.04 4.80 19.66; C144 -6.95 4.03 18.25; C145 -7.61 3.62 17.07; C146 -9.08 3.29 17.15; O147 -7.05 3.51 15.95; H148 -4.37 5.66 19.63; H149 -4.44 3.92 19.90; H150 -5.78 4.93 20.45; H151 -7.49 3.92 19.18; H152 -9.62 4.08 16.62; H153 -9.44 3.24 18.17; H154 -9.25 2.36 16.61; O155 -3.85 9.43 15.61; C156 -3.31 10.02 16.58; C157 -4.08 11.18 17.16; C158 -2.08 9.64 17.14; C159 -1.42 8.45 16.85; C160 -0.01 8.26 17.30; O161 -1.91 7.48 16.17; H162 -4.97 10.77 17.64; H163 -3.51 11.75 17.88; H164 -4.43 11.82 16.34; H165 -1.62 10.31 17.86; H166 0.25 8.90 18.14; H167 0.18 7.21 17.53; H168 0.62 8.56 16.45"}, {"state": "Hacac", "formula": "C₅H₈O₂", "bonded_neighbours_Å": {"H1": "O8 1.03"}, "bader_charges_e": {"H1": 0.65, "O8": -1.2}}, {"state": "the surface without its Zr atom and with 4 H in its place", "formula": "Zr₃₅H₄O₇₂", "other_starts_relaxed_by_dft_lie_higher_by_eV": [0.0, 0.19, 0.49], "bonded_neighbours_Å": {"H108": "O96 0.98", "H109": "O75 0.97", "H110": "O105 0.96", "H111": "O107 0.96", "O75": "H109 0.97, Zr54 2.12, Zr82 2.20", "O105": "H110 0.96, Zr82 2.02", "O78": "Zr89 2.07, Zr57 2.12, Zr84 2.13", "O96": "H108 0.98, Zr88 2.08, Zr93 2.30", "O104": "Zr93 1.97, Zr84 1.98", "O101": "Zr89 2.03, Zr92 2.04"}, "gap_eV": {"r²SCAN+rVV10": 4.17, "HSE06-D3(BJ)": 5.26}, "dipole_e_Å": 0.02, "positions_Å": "O75 -0.24 2.71 12.35; O78 -3.18 3.64 12.64; O96 0.27 5.40 14.32; O101 -2.58 1.35 14.42; O104 -2.45 5.73 14.42; O105 0.59 2.71 14.96; O107 -5.34 6.37 14.97; H108 0.10 4.48 14.63; H109 -1.03 3.03 12.81; H110 -0.25 2.36 15.27; H111 -5.59 5.60 15.50"}, {"state": "Zr(acac)₄", "formula": "ZrC₂₀H₂₈O₈", "other_starts_relaxed_by_dft_lie_higher_by_eV": [0.0], "bonded_neighbours_Å": {"Zr1": "8 O at 2.17 to 2.21"}, "bader_charges_e": {"Zr1": 2.77, "O2": -1.23, "O8": -1.24, "O16": -1.23, "O22": -1.24, "O30": -1.24, "O36": -1.23, "O44": -1.24, "O50": -1.23}, "homo_lumo_gap_eV": {"r²SCAN+rVV10": 3.53, "HSE06-D3(BJ)": 4.34}, "positions_Å": "Zr1 10.22 11.51 10.93; O2 8.44 10.27 10.88; C3 8.18 9.09 11.27; C4 6.73 8.77 11.44; C5 9.15 8.11 11.50; C6 10.51 8.33 11.24; C7 11.49 7.20 11.35; O8 10.99 9.44 10.87; H9 6.55 7.73 11.71; H10 6.20 9.01 10.52; H11 6.32 9.42 12.22; H12 8.83 7.12 11.80; H13 12.01 7.07 10.40; H14 11.02 6.26 11.64; H15 12.25 7.47 12.09; O16 8.80 12.82 11.92; C17 8.42 14.01 11.73; C18 7.12 14.38 12.38; C19 9.14 14.96 11.00; C20 10.41 14.69 10.48; C21 11.21 15.78 9.83; O22 10.97 13.56 10.53; H23 6.33 13.76 11.95; H24 7.16 14.15 13.44; H25 6.86 15.43 12.24; H26 8.74 15.96 10.92; H27 12.17 15.88 10.35; H28 11.42 15.49 8.80; H29 10.69 16.74 9.84; O30 8.93 12.23 9.29; C31 9.16 12.71 8.14; C32 8.01 13.39 7.47; C33 10.40 12.62 7.49; C34 11.46 11.87 8.01; C35 12.72 11.69 7.22; O36 11.43 11.28 9.13; H37 7.68 14.22 8.10; H38 8.26 13.77 6.48; H39 7.17 12.70 7.40; H40 10.51 13.06 6.51; H41 12.67 12.17 6.24; H42 13.55 12.11 7.79; H43 12.92 10.63 7.10; O44 10.01 10.83 13.02; C45 10.82 10.33 13.85; C46 10.19 9.68 15.05; C47 12.21 10.36 13.72; C48 12.84 11.08 12.70; C49 14.33 11.20 12.67; O50 12.22 11.68 11.77; H51 9.56 10.40 15.56; H52 10.93 9.28 15.75; H53 9.54 8.87 14.71; H54 12.82 9.91 14.49; H55 14.70 10.76 11.74; H56 14.81 10.72 13.52; H57 14.61 12.26 12.64"}, {"state": "H₂O", "formula": "H₂O", "bonded_neighbours_Å": {"H1": "O2 0.96"}, "bader_charges_e": {"H1": 0.57, "O2": -1.14}}]}, "notes_on_the_results": {"doubts": ["In the surface with 3 acac on its Zr atom and 3 H on its O atoms the ligands come within 2.3 Å of their periodic images, so its energy is that of a crowded layer.", "In the surface with 4 acac on its Zr atom and 4 H on its O atoms the ligands come within 2.4 Å of their periodic images, so its energy is that of a crowded layer."]}, "run_times": ["r²SCAN+rVV10 relaxation in our DFT code, with the learned potential PET-MAD choosing the steps, 25 runs (108 to 168 atoms): 32 to 389 s each on 16 vCPUs (AMD EPYC, AMD EPYC 9755, Intel Xeon).", "r²SCAN+rVV10 single point in our DFT code, with a search for lower electronic states, 25 runs (108 to 168 atoms): 66 to 495 s each on 16 vCPUs (AMD EPYC, AMD EPYC 9755, Intel Xeon).", "search for low forms with the learned potential PET-MAD and D3(BJ), 9 runs (111 to 168 atoms): 1,705 to 6,189 s each on 16 vCPUs (AMD EPYC, Intel Xeon).", "search for low forms with the learned potential PET-MAD and D3(BJ), 3 runs (108 to 138 atoms): 1,792 to 5,319 s each on 32 vCPUs (AMD EPYC, Intel Xeon).", "rev-vdW-DF2 single point in our DFT code, with a search for lower electronic states, 5 runs (108 to 168 atoms): 32 to 139 s each on 16 vCPUs (AMD EPYC, AMD EPYC 9755).", "RPBE single point in our DFT code, with a search for lower electronic states, 5 runs (108 to 168 atoms): 24 to 109 s each on 16 vCPUs (AMD EPYC, AMD EPYC 9755).", "HSE06-D3(BJ) single point in our DFT code, with a search for lower electronic states, 3 runs (108 to 111 atoms): 19 to 20 s each on one H200.", "ωB97M-V single point in our DFT code, with a search for lower electronic states, 3 runs (108 to 111 atoms): 36 to 47 s each on one H200.", "HSE06-D3(BJ) single point in our DFT code, with a search for lower electronic states, 2 runs (153 to 168 atoms): 20 s each on one H100.", "ωB97M-V single point in our DFT code, with a search for lower electronic states, 2 runs (153 to 168 atoms): 45 to 92 s each on one H100.", "search for a molecule's low forms with the learned potential OrbMol-v2, 3 runs (3 to 57 atoms): 8 to 377 s each on 8 vCPUs (AMD EPYC, Intel Xeon).", "r²SCAN+rVV10 relaxation of a molecule in our DFT code, with the learned potential OrbMol-v2 choosing the steps, 4 runs (3 to 57 atoms): 14 to 134 s each on 16 vCPUs (AMD EPYC).", "r²SCAN+rVV10 single point of a molecule in our DFT code, with a search for lower electronic states, 2 runs (3 to 15 atoms): 32 to 48 s each on 8 vCPUs (AMD EPYC).", "rev-vdW-DF2 single point of a molecule in our DFT code, with a search for lower electronic states, 2 runs (3 to 15 atoms): 18 to 30 s each on 8 vCPUs (AMD EPYC).", "RPBE single point of a molecule in our DFT code, with a search for lower electronic states, 2 runs (3 to 15 atoms): 11 to 18 s each on 8 vCPUs (AMD EPYC).", "HSE06-D3(BJ) single point of a molecule in our DFT code, with a search for lower electronic states (15 atoms): 13 s on one H200.", "ωB97M-V single point of a molecule in our DFT code, with a search for lower electronic states (15 atoms): 21 s on one H200.", "r²SCAN+rVV10 single point of a molecule in our DFT code, with a search for lower electronic states (57 atoms): 96 s on 16 vCPUs (AMD EPYC).", "a run of our DFT code that needed more memory (57 atoms): 73 s on 16 vCPUs (AMD EPYC).", "r²SCAN+rVV10 single point of a molecule in our DFT code, with a search for lower electronic states (57 atoms): 57 s on 32 vCPUs (AMD EPYC).", "rev-vdW-DF2 single point of a molecule in our DFT code, with a search for lower electronic states (57 atoms): 50 s on 16 vCPUs (AMD EPYC).", "RPBE single point of a molecule in our DFT code, with a search for lower electronic states (57 atoms): 30 s on 16 vCPUs (AMD EPYC).", "HSE06-D3(BJ) single point of a molecule in our DFT code, with a search for lower electronic states (57 atoms): 16 s on one H100.", "ωB97M-V single point of a molecule in our DFT code, with a search for lower electronic states (57 atoms): 43 s on one H100.", "HSE06-D3(BJ) single point of a molecule in our DFT code, with a search for lower electronic states (3 atoms): 20 s on 8 vCPUs (AMD EPYC).", "ωB97M-V single point of a molecule in our DFT code, with a search for lower electronic states (3 atoms): 66 s on 8 vCPUs (AMD EPYC).", "r²SCAN+rVV10 single point of the bulk crystal in our DFT code, with a search for lower electronic states (12 atoms): 8 s on 16 vCPUs (AMD EPYC).", "rev-vdW-DF2 single point of the bulk crystal in our DFT code, with a search for lower electronic states (12 atoms): 7 s on 16 vCPUs (AMD EPYC).", "RPBE single point of the bulk crystal in our DFT code, with a search for lower electronic states (12 atoms): 6 s on 16 vCPUs (AMD EPYC).", "HSE06-D3(BJ) single point of the bulk crystal in our DFT code, with a search for lower electronic states (12 atoms): 18 s on one H200.", "ωB97M-V single point of the bulk crystal in our DFT code, with a search for lower electronic states (12 atoms): 17 s on one H200."]}